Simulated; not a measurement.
{"formula": "ZnSiO3", "space_group": "Pbca", "property": "effective masses", "method": {"name": "r²SCAN without spin–orbit coupling or phonons, as the bare bands' conductivity masses, averaged over each edge's carriers at 300 K", "program": "The DFT code and BoltzTraP2 26.3.1", "known_error": "We have no test on bands as narrow as its holes', whose masses depend strongly on the functional, and whose real carriers often hop as small polarons, while in our tests the electrons' masses of 12 semiconductors were 8% off HSE06's."}, "notes": ["A carrier's mass is the harmonic mean over directions.", "The distance to the next band is the least at one k-point, among the states within 0.1 eV of the edge.", "The remaining notes are on the crystal's structure and ground state.", "The measured crystal that matches it was made under high pressure, and may be only metastable at normal pressure.", "The gap in r²SCAN is typically 20 to 30% too narrow, by our tests."], "values": {"electron_mass_mₑ": 0.43, "electron_masses_by_direction_mₑ": {"along a": 0.41, "along b": 0.43, "along c": 0.45}, "electron_density_of_states_mass_mₑ": 0.43, "effective_density_of_conduction_states_at_300_K_per_cm3": 7e+18, "conduction_bottom_at": "Γ", "distance_to_the_next_conduction_band_eV": 0.43, "hole_mass_mₑ": 5.7, "hole_masses_by_direction_mₑ": {"along a": 3.4, "along c": 4.7, "along b": 46}, "hole_density_of_states_mass_mₑ": 7.3, "effective_density_of_valence_states_at_300_K_per_cm3": 5e+20, "valence_top_at": "Γ", "distance_to_the_next_valence_band_eV": 0.0}, "structure": {"cell": {"a": 5.295, "b": 18.203, "c": 9.198}, "sites": [["Zn", "8c", 0.0857, 0.1262, 0.1415], ["Zn", "8c", 0.0889, 0.1237, 0.4852], ["Si", "8c", 0.0951, 0.7251, 0.6643], ["Si", "8c", 0.2186, 0.0272, 0.8339], ["O", "8c", 0.0663, 0.552, 0.715], ["O", "8c", 0.0974, 0.6852, 0.1662], ["O", "8c", 0.1234, 0.6882, 0.5057], ["O", "8c", 0.161, 0.1966, 0.757], ["O", "8c", 0.2114, 0.5675, 0.985], ["O", "8c", 0.2211, 0.5623, 0.3392]], "relaxed_in": "r²SCAN", "starting_structure": "a measured one from the Crystallography Open Database"}, "ground_state": {"method": "r²SCAN", "program": "dft", "energy_above_hull_meV_per_atom": 29, "magnetic_order": "none"}, "run_times": {"this_property": ["r²SCAN single point with band energies, 8 runs (80 atoms, 12 k-points): from 42 s (bands at 22 k-points) to 2.7 min (bands at 160 k-points) on 16 vCPUs (AMD EPYC), summing to 14 min.", "BoltzTraP2, band interpolation and Boltzmann transport (80 atoms, 22 bands, 328 irreducible k-points): 8 s on 4 vCPUs (Intel Xeon).", "Together these used 3.8 vCPU-hours."]}}